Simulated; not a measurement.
{"formula": "Mg2V2O7", "space_group": "P2_1/c", "property": "point defect", "of": {"defect": "interstitial H"}, "method": {"name": "DD-RSH-CAM supercell at one k-point, with the atoms held where r²SCAN left them after a search in PBEsol, and corrected for its size", "program": "Our DFT code for the hybrid's energies, with VASP 6.6.1 for the search and the defect's orbitals, our DFT code for the band gap and the permittivities, and pydefect 0.10.1 for the correction", "known_error": "This sort of defect wasn't checked systematically, but donors' levels deeper than 0.1 eV were 0.4 eV from measured ones on average, and anion vacancies' 0.2 eV. Those checks against measurement, and any on this hybrid's levels in the notes, took its energies from VASP, and weren't repeated with our DFT code's, which are used here."}, "notes": ["Charges from +1 to −1 were calculated, in a supercell of 88 atoms whose images lie 10.5 Å apart. There, at one mean-value k-point, away from Γ, VASP relaxed eleven defect structures with PBEsol, and then, with r²SCAN, the best at each charge that the defect held. A relaxation stops, often at its first step in the second functional, once it is predicted to gain under 4 meV more in the first or 8 meV in the second, and that gain is counted. One that runs out of steps may have up to 50 meV left. The size correction (after Kumagai and Oba) uses a static permittivity of 7.2 to 9.2 by axis.", "Only its likeliest places were calculated, so a lower one may have been missed. Only the nearest neighbours are listed, so longer bonds may be left out.", "The remaining notes are on the crystal's structure and ground state.", "In our tests on thirteen oxides of pentavalent V, the gap in r²SCAN was from 13% narrower than the measured one to 30% wider, and more often wider."], "caution": "Some of these results are doubtful; see the notes after them.", "values": {"host_band_gap_eV": 6.67, "stable_charges": [1, 0], "transition_levels": [{"charges": "+1/0", "above_valence_band_eV": 2.82, "below_conduction_band_eV": 3.85}]}, "structure": {"cell": {"a": 6.602, "b": 8.388, "c": 9.457, "beta": 100.71}, "sites": [["Mg", "4e", 0.1469, 0.1215, 0.4637], ["Mg", "4e", 0.3077, 0.1105, 0.1811], ["V", "4e", 0.1931, 0.02, 0.8143], ["V", "4e", 0.3595, 0.7419, 0.0308], ["O", "4e", 0.0288, 0.0781, 0.2472], ["O", "4e", 0.149, 0.6216, 0.9956], ["O", "4e", 0.1718, 0.1309, 0.9598], ["O", "4e", 0.2519, 0.1406, 0.6845], ["O", "4e", 0.3226, 0.6278, 0.652], ["O", "4e", 0.3917, 0.6297, 0.3767], ["O", "4e", 0.4295, 0.1307, 0.399]], "relaxed_in": "r²SCAN", "starting_structure": "a measured one from the Crystallography Open Database"}, "ground_state": {"method": "r²SCAN", "program": "our DFT code", "energy_above_hull_meV_per_atom": 0, "magnetic_order": "none"}, "notes_on_the_results": {"notes": ["VASP then ran DD-RSH-CAM on three of the defect's structures and on the perfect cell, with the atoms held. Those are the states that were stable in r²SCAN or might become so, and the hybrid hasn't tested any other charge. The valence-band top is the perfect cell's highest level, moved by r²SCAN's step from its k-point to the true top, and the gap of 6.7 eV is DD-RSH-CAM's by our DFT code. DD-RSH-CAM's share of exact exchange falls from 100% at short range to 28% at long range, which is the inverse of the crystal's electronic permittivity, and is half way between at 0.3 Å. Where a band edge is made of d levels whose shell isn't full, DD-RSH-CAM's gap can be far too wide: by 1 to 3 eV in the monoxides from MnO to NiO (Liu et al., 2020, J. Phys.: Condens. Matter 32, 015502). In our tests it is 0.7 eV too wide in TiO₂, whose shell is empty, and in LiCoO₂, whose cobalt has no moment, it is 6.5 eV where HSE06 gives 4.2. Our DFT code then ran each of VASP's DD-RSH-CAM supercells again, with its own PAW files, starting from VASP's spins, and sought no other spin. The hybrid's energies and forces, the potentials for its size corrections and the perfect cell's levels are all our DFT code's. VASP's runs give only the shapes and heights of the defect's orbitals, which decide whether a state counts, and the atoms' shares of the spin.", "As the Fermi level rises through the gap, the defect's charge goes from +1 to 0. (+1/0) lies 2.82 eV above the valence-band top and 3.85 eV below the conduction-band bottom. No negative state was found to be stable in the gap.", "Counting from the valence-band top, the study from r²SCAN's energies, in HSE06's gap of 4.8 eV, has (+1/0) at 2.85 eV. That puts (+1/0) 1.93 eV below HSE06's conduction-band bottom.", "At a charge of +1, it has 1 O at 1.04 Å. At a charge of 0, with one unpaired electron and 88% of the atoms' spin on one V, it has 1 O at 0.99 Å.", "At a charge of +1, DD-RSH-CAM leaves a force of 2.0 eV/Å, net of any in the perfect cell, on an atom, so that state might gain up to some tenths of an eV by relaxing."]}, "run_times": {"this_property": ["Our DFT code, r²SCAN DFPT permittivity and Born charges with their ground state (44 atoms, 24 k-points, further k-points of its own for the field's response): 33 s on 16 vCPUs (AMD EPYC).", "Our DFT code, RPA@r²SCAN dielectric matrix at one q-point with its ground state (44 atoms, 2 k-points, 2,147 empty bands, 100 eV screening cutoff): 2.6 min on 16 vCPUs (AMD EPYC).", "Our DFT code, DD-RSH-CAM single point (44 atoms, 12 k-points): 3.4 min on 16 vCPUs (AMD EPYC).", "Our DFT code, DD-RSH-CAM's screened stand-in single point with band energies (44 atoms, 12 k-points, bands at 3 k-points): 4.7 min on 16 vCPUs (AMD EPYC).", "Our DFT code, r²SCAN single point (44 atoms, 24 k-points): 8 s on 16 vCPUs (AMD EPYC).", "Our DFT code, HSE06 single point with band energies (44 atoms, 12 k-points, bands at 3 k-points): 3.8 min on 16 vCPUs (AMD EPYC).", "Our DFT code, r²SCAN single point with band energies (44 atoms, 36 k-points, bands at 4 k-points): 12 s on 16 vCPUs (AMD EPYC).", "Our DFT code, r²SCAN DFPT Γ-point phonons, permittivity and Born charges with their ground state (44 atoms, 24 k-points, further k-points of its own for the field's response): 3.5 min on 16 vCPUs (AMD EPYC).", "pydefect, finite-size charge corrections, 15 runs: 2 to 4 s each on 4 vCPUs, summing to 37 s.", "Our DFT code, DD-RSH-CAM single point of a supercell, 4 runs (1 k-point): from 10 min (89 atoms) to 29 min (89 atoms, spin-polarised) on 4 vCPUs (Intel Xeon), summing to 62 min.", "Its runs, timed or not, include those on the perfect crystal, and the semilocal search for the defect's structures."]}}